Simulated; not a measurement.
{"series": "CH3* → CH2* + H* on IrAl(110)", "what_changes": "the layer that covers the face", "about": "These values are gathered from the members' own records, and the series may have further members that aren't given here. A pair of members is compared in the methods that have both. The methods disagree on it if two put it in opposite orders, each by more than any stated margin, and it's otherwise too close to tell if one is within that margin. Signs are counted likewise. A percentage is null where the mean size is within the margin. Agreement between methods doesn't show that they're right.", "quantities": [{"quantity": "the top above the reactants, in eV", "methods_and_checks": ["Plane-wave PAW DFT. rev-vdW-DF2 made the structures and vibrations, from starts that learned potentials proposed, and r²SCAN+rVV10, optB88-vdW and RPBE are single points on those structures. optB88-vdW is close kin to rev-vdW-DF2, so their agreement shows little. RPBE has no dispersion, so it binds large fragments too weakly, to the slab and to each other. A star marks what is adsorbed. Energies are electronic, with no zero-point energy unless they say so. PET-MAD ran with D3 dispersion. A covered cell keeps its whole layer, and no barrier to getting through that is counted. Against 15 barriers of small molecules on Ru, Rh, Ir and NiAl, derived from measurements (three are those of functionals that match molecular beams, one of them RPBE), the mean absolute error was 0.41 eV (46% of the mean size) in rev-vdW-DF2, 0.50 (55%) in r²SCAN+rVV10, 0.35 (39%) in optB88-vdW and 0.16 (18%) in RPBE. On average rev-vdW-DF2 put the 7 from the gas 0.56 eV (77%) too low, the 5 splittings on the surface 0.29 eV (31%) too low and the 3 recombinations 0.28 eV (22%) too high. In rev-vdW-DF2, 29 differences between them of over 0.2 eV (0.87 on average) were 58% off, and 86% had the right sign. So rev-vdW-DF2 missed our pass mark (0.2 eV and 25%, with differences under 50% off and 85% right in sign). RPBE met it. Trends between faces are barely tested. No measured case had a halogen, a precursor or a large ligand, or was on Mo or a silicide. That check is of clean faces. Among spectators only two values were checked, water's binding among O on Ru and CO's barrier to burning among O on Rh (with 0.44 of a layer, against the measured 0.5), and the mean absolute error was 0.18 eV (20% of the mean size) in rev-vdW-DF2, 0.33 (37%) in r²SCAN+rVV10, 0.18 (21%) in optB88-vdW and 0.27 (30%) in RPBE. These are too few for a pass."], "members": [{"member": "none", "rev-vdW-DF2": 0.48, "r²SCAN+rVV10": 0.39, "optB88-vdW": 0.62, "RPBE": 0.59}, {"member": "CH3*, 8 in the cell, or 7.8 a nm²", "rev-vdW-DF2": 0.67, "r²SCAN+rVV10": 0.65, "optB88-vdW": 0.73, "RPBE": 0.72}], "agreement": {"margin": 0.05, "all methods but RPBE": {"on_each_member's_sign": {"agree": 2, "disagree": 0}, "on_each_pair's_order": {"agree": 1, "disagree": 0}}, "all methods": {"on_each_member's_sign": {"agree": 2, "disagree": 0}, "on_each_pair's_order": {"agree": 1, "disagree": 0}}, "r²SCAN+rVV10 against rev-vdW-DF2": {"on_each_member's_sign": {"agree": 2, "disagree": 0}, "on_each_pair's_order": {"agree": 1, "disagree": 0}, "mean_difference": -0.055, "mean_absolute_difference_as_percent_of_the_mean_size": 9.6, "mean_absolute_difference_in_changes_between_members_as_percent_of_their_mean_size": 36.8}, "optB88-vdW against rev-vdW-DF2": {"on_each_member's_sign": {"agree": 2, "disagree": 0}, "on_each_pair's_order": {"agree": 1, "disagree": 0}, "mean_difference": 0.1, "mean_absolute_difference_as_percent_of_the_mean_size": 17.4, "mean_absolute_difference_in_changes_between_members_as_percent_of_their_mean_size": 42.1}, "RPBE against rev-vdW-DF2": {"on_each_member's_sign": {"agree": 2, "disagree": 0}, "on_each_pair's_order": {"agree": 1, "disagree": 0}, "mean_difference": 0.08, "mean_absolute_difference_as_percent_of_the_mean_size": 13.9, "mean_absolute_difference_in_changes_between_members_as_percent_of_their_mean_size": 31.6}}}]}